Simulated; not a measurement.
{"formula": "RbK(NH2)2", "space_group": "Pm", "property": "one free layer's structure and bands, and the energy to peel it off the crystal", "method": {"name": "r²SCAN+rVV10, with HSE06 for the gap that is marked so", "program": "dft", "known_error": "In our tests its exfoliation energies lay within the wide scatter of measurements for three crystals and 35% under the one measurement for a fourth, the gaps of 11 monolayers were on average a fifth narrower than tunnelling spectra give on a substrate (which itself narrows them), and the ionisation energies of three dichalcogenides were within 0.15 eV of the usual values on a substrate, so that with the narrow gaps their affinities came out 0.4 to 0.6 eV too large, while wide-gap BN's ionisation energy was 1.5 eV too small. Those tests were all without HSE06."}, "notes": ["The layers touch through hydrogen atoms and may be held by hydrogen bonds, which hold none of the crystals in our tests.", "The layer is polar, so its ionisation energies and affinities are for its lower face and then its upper one, by the heights in its structure.", "The layer's values leave out spin–orbit coupling.", "The shortest contact between the crystal's layers is H–H.", "The layer was relaxed with about 14 Å of vacuum between its images, keeping its symmetry, and wasn't tested for distortions or unstable vibrations. Its cell is converged to about 0.3% by its stress, with any steps made between relaxations in fixed cells.", "The space group and the ground state are the bulk crystal's, as are the sizes of the errors in the later notes, though their warnings about the method hold for the layer too.", "The remaining notes are on the crystal's structure and ground state.", "The gap in r²SCAN+rVV10 is typically 20 to 30% too narrow, by our tests."], "caution": "Some of these results are doubtful; see the notes after them.", "values": {"exfoliation_energy_meV_per_Å2": 19.9, "exfoliation_energy_meV_per_atom": 44, "layer_band_gap_eV": 2.6, "layer_gap_is_direct": true, "layer_valence_top_at": "Γ", "layer_conduction_bottom_at": "Γ", "layer_band_gap_hse06_eV": 3.28, "layer_ionisation_energy_eV": [3.82, 3.94], "layer_electron_affinity_eV": [1.23, 1.34], "layer_step_in_vacuum_level_eV": 0.11, "layer_magnetic_order": "none", "layer_thickness_between_outermost_nuclei_Å": 4.64, "layer_strain_when_freed_percent": {"least": -1.0, "greatest": -0.2}, "layer_spacing_in_the_crystal_Å": 6.2, "shortest_contact_between_layers_Å": 2.22}, "structure": {"free_layer": {"layer_group_in_its_standard_setting": "pmm2", "cell": {"a": 3.764, "b": 4.654, "gamma": 90.0}, "columns": ["element", "x", "y", "height_Å"], "atoms": [["Rb", 0.0, 0.0, -1.214], ["K", 0.5, 0.5, 1.167], ["N", 0.5, 0.5, -1.657], ["N", 0.0, 0.0, 1.655], ["H", 0.2925, 0.5, -2.32], ["H", 0.7075, 0.5, -2.32], ["H", 0.2074, 0.0, 2.32], ["H", 0.7926, 0.0, 2.32]], "relaxed_in": "r²SCAN+rVV10"}, "bulk_crystal": {"cell": {"a": 4.665, "b": 3.801, "c": 6.24, "beta": 96.82}, "sites": [["Rb", "1a", 0, 0, 0], ["K", "1b", 0.4323, 0.5, 0.6129], ["N", "1a", 0.9373, 0, 0.5371], ["N", "1b", 0.496, 0.5, 0.0741], ["H", "2c", 0.5328, 0.2924, 0.1785], ["H", "2c", 0.9028, 0.2075, 0.4323]], "relaxed_in": "r²SCAN+rVV10", "starting_structure": "a calculated one from the Open Quantum Materials Database"}}, "ground_state": {"method": "r²SCAN+rVV10", "program": "dft", "energy_above_hull_meV_per_atom": 6, "magnetic_order": "none"}, "notes_on_the_results": {"notes": ["Where the edges lie is less sure than the gap, since other valleys may come close.", "In HSE06, by the DFT code, at the same positions and without spin–orbit coupling or a dipole correction, the layer's gap is 3.28 eV, direct or nearly so. The crystal's gap in HSE06 is 3.49 eV.", "The lowest empty level lies so near the vacuum's that it may be a diffuse state, which spreads out from the layer's faces. Its depth, and so the gap and the affinity, can depend much on the functional."]}, "run_times": {"this_property": ["r²SCAN+rVV10 single point, 7 runs (8 atoms): from 6 s (30 k-points, cell with vacuum) to 15 s (150 k-points) on 4 vCPUs (Intel Xeon), summing to 78 s.", "r²SCAN+rVV10 relaxation in a fixed cell, 4 runs (8 atoms, 30 k-points, cell with vacuum): from 10 s (4 steps) to 24 s (5 steps) on 4 vCPUs (Intel Xeon), summing to 72 s.", "r²SCAN+rVV10 relaxation in a fixed cell (8 atoms, 150 k-points, 5 steps): 8 s on 16 vCPUs (Intel Xeon).", "r²SCAN+rVV10 single point with band energies (8 atoms, 30 k-points, bands at 60 k-points, cell with vacuum): 9 s on 16 vCPUs (Intel Xeon).", "r²SCAN+rVV10 single point with band energies (8 atoms, 30 k-points, bands at 4 k-points, cell with vacuum): 9 s on 4 vCPUs (Intel Xeon).", "HSE06 single point with band energies, 2 runs (8 atoms): 9 s (30 k-points, bands at 3 k-points) and 13 s (80 k-points, bands at 2 k-points) on 16 vCPUs (Intel Xeon).", "Together these used 21 vCPU-minutes."]}}